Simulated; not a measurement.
{"step": "CH2CHC* → CHCHC* + H*", "face": "hexagonal MoSi₂(10-11)", "about": "Part of a network of reactions for the thermal atomic layer deposition of MoSi2 on itself. The slab was cut from the crystal at rev-vdW-DF2's lattice (a = 4.612, c = 6.600 Å), and is 6.8 Å thick, with its lowest 45% of atoms held and Si outermost. In rev-vdW-DF2 it had the lowest surface energy, by only 0.7%, of 24 endings of 6 low-index faces that aren't polar, each in its smallest cell, at chemical potentials midway between those of the film's equilibria with its two neighbouring solids. In rev-vdW-DF2's tests of this slab with Cl, CO and an adatom, a finer k-mesh than the energies' moved an energy of adsorption by up to 0.02 eV (1.5%), a wider cell (where the site was the same) by 0.02 eV (1.3%), and more held layers by 0.03 eV (2.0%), where the percentages are of those energies' mean size. The solid MoSi2 of a cycle's reactions is the usual form, against which this one's static energy is +0.028 eV an atom in rev-vdW-DF2. The film is taken to be this form of the crystal, though it may grow in another, or be amorphous.", "method": "Plane-wave PAW DFT in our DFT code. rev-vdW-DF2 made the structures and vibrations, from starts that learned potentials proposed, and r²SCAN+rVV10, optB88-vdW and RPBE are single points on those structures. optB88-vdW is close kin to rev-vdW-DF2, so their agreement shows little, and RPBE has no dispersion, so it binds large fragments too weakly. A star marks what is adsorbed. Each fragment is alone in its cell on a clean face, where a film that grows is crowded and rough. Energies are electronic, with no zero-point energy unless they say so. The slab is Mo18Si42, with its lowest 27 atoms held, in a cell of 1.07 nm² by 22.5 Å, with a dipole correction. Its k-mesh is 2×2 shifted for structures and 3×3 for energies, which are extrapolated from a Gaussian smearing of 0.2 eV. Each energy had a search for lower electronic states. rev-vdW-DF2's also tested for a magnet, and the other methods have spin only where it found one. Wavenumbers are with the slab held still, so by the reduced mass the stretch of a bond to one of its atoms is too low, by up to about half where that atom is much the lighter. Reactants and products are each at their lowest found, and apart, from runs that aren't among those timed here. Atoms count as bonded within 1.22 times the sum of their covalent radii plus 0.1 Å, and hollows of different stacking aren't told apart.", "search": "The learned potential PET-MAD began 18 scans and 40 guesses with the bonds half made, and refined the lowest, which it also tried at 24 other places. Another learned potential climbed from 32 copies of the lowest tops. DFT tried 2 of the lowest paths, and a lower one may exist. Moves between sites and conformers are taken to be faster than the step. One calculator jumped between all these structures, which is the likely cause of any warning on its trajectory's energy.", "known_errors": ["Against 15 barriers of small molecules on Ru, Rh, Ir and NiAl, derived from measurements (three are those of functionals that match molecular beams, one of them RPBE), the mean absolute error was 0.41 eV (46% of the mean size) in rev-vdW-DF2, 0.50 (55%) in r²SCAN+rVV10, 0.35 (39%) in optB88-vdW and 0.16 (18%) in RPBE. On average rev-vdW-DF2 put the 7 from the gas 0.56 eV (77%) too low, the 5 splittings on the surface 0.29 eV (31%) too low and the 3 recombinations 0.28 eV (22%) too high. In rev-vdW-DF2, 29 differences between them of over 0.2 eV (0.87 on average) were 58% off, and 86% had the right sign. So rev-vdW-DF2 missed our pass mark (0.2 eV and 25%, with differences under 50% off and 85% right in sign). RPBE met it. Trends between faces are barely tested. No measured case had a halogen, a precursor or a large ligand, or was on Mo or a silicide.", "A random 162 steps were searched again on PET-MAD alone, about three times as hard and from another seed. In rev-vdW-DF2 its top was over 0.1 eV lower (about 14% of a typical barrier) in 24, and that much higher in 11. Only 10 of the lower ones were converged saddles that lead to the products, and those were at most 0.5 eV lower.", "As a test of the program alone, VASP made r²SCAN+rVV10 single points on the same structures for 1099 steps of smaller fragments without spin. Its barriers differed from our DFT code's by a mean 0.004 eV (0.6% of their mean size), and by at most 0.03."], "outcome": "The top is a saddle that was converged on DFT's forces, with a negative curvature along its mode. DFT relaxations from its two sides gave the structures before and after it. Those could stop at 0.05 eV/Å, so either may be a shelf and no true minimum.", "top_above_the_reactants_eV": {"rev-vdW-DF2": 0.58, "r²SCAN+rVV10": 0.65, "optB88-vdW": 0.68, "RPBE": 0.75, "range": "0.17 eV, 26% of their mean size (0.10 eV without RPBE)"}, "reaction_energy_eV": {"rev-vdW-DF2": -0.31, "r²SCAN+rVV10": -0.36, "optB88-vdW": -0.3, "RPBE": -0.14, "range": "0.22 eV, 79% of their mean size (0.06 eV without RPBE)", "signs": "agree"}, "rates": {"about": "By transition-state theory, at kT/h over the highest in free energy of the top and the two sides, with no tunnelling, diffusion or count of equivalent paths. Where two fragments meet, a constant is per site, and is to be multiplied by both coverages. The adsorbate's atoms vibrate harmonically on a rigid slab, with imaginary modes and those under 50 cm⁻¹ raised to that, which understates the entropy of what is loosely bound.", "°C": [200, 300, 400], "forward": {"rev-vdW-DF2_zero_point_change_to_the_top_eV": -0.15, "rev-vdW-DF2_prefactor_over_the_top_at_300_°C_per_s": "4.5e+12", "log10_rate_constant_per_s": {"rev-vdW-DF2": [8.0, 8.8, 9.4], "r²SCAN+rVV10": [7.3, 8.3, 9.0], "optB88-vdW": [7.0, 8.0, 8.7], "RPBE": [6.2, 7.4, 8.2], "range": [1.8, 1.4, 1.2], "range_without_RPBE": [1.0, 0.8, 0.7]}}, "backward": {"rev-vdW-DF2_zero_point_change_to_the_top_eV": -0.04, "rev-vdW-DF2_prefactor_over_the_top_at_300_°C_per_s": "8.1e+12", "log10_rate_constant_per_s": {"rev-vdW-DF2": [3.7, 5.4, 6.5], "r²SCAN+rVV10": [2.6, 4.4, 5.7], "optB88-vdW": [2.9, 4.6, 5.9], "RPBE": [3.8, 5.4, 6.5], "range": [1.2, 1.0, 0.8], "range_without_RPBE": [1.1, 1.0, 0.8]}}}, "in_rev-vdW-DF2": {"apart": {"CH2CHC*": "C to 1 Mo and 2 Si; C to 1 Mo; C to 1 Si", "CHCHC*": "C to 1 Mo and 2 Si; C to 1 Mo; C to 1 Mo and 1 Si", "H*": "H to 1 Mo and 1 Si"}, "along_the_path": {"before": {"eV_against_the_top_on_the_structures_mesh": -0.57, "parting_C4–H5_Å": 1.1, "bonded": "C to 1 Mo and 2 Si; C to 1 Mo; C to 1 Si"}, "top": {"eV_against_the_top_on_the_structures_mesh": 0.0, "parting_C4–H5_Å": 1.47, "bonded": "C to 1 Mo and 2 Si; C to 1 Mo; C to 1 Mo and 1 Si; H to 1 Mo"}, "after": {"eV_against_the_top_on_the_structures_mesh": -0.29, "parting_C4–H5_Å": 2.16, "bonded": "C to 1 Mo and 2 Si; C to 1 Mo; C to 1 Mo and 1 Si; H to 2 Mo"}}, "at_the_top": {"bonds_to_the_slab_Å": {"C1–Si(s)": [1.91, 1.93], "C1–Mo(s)": [2.27], "C2–Mo(s)": [2.26], "C4–Si(s)": [1.92], "C4–Mo(s)": [2.35], "H5–Mo(s)": [1.88]}, "own_bonds_Å": {"C1–C2": 1.44, "C2–H3": 1.1, "C2–C4": 1.46, "C4–H6": 1.1}, "bader_charge_e": -2.33, "bader_charges_e": {"C1": -1.44, "C2": -0.11, "H3": 0.05, "C4": -0.81, "H5": -0.1, "H6": 0.07}, "work_function_eV": {"clean": 5.07, "with_it": 4.68}, "d_band_centre_of_the_bonded_atoms_when_clean_eV": -0.1, "largest_move_of_a_slab_atom_Å": 0.52, "wavenumbers_cm-1": "875i 278 368 405 484 528 557 742 759 831 996 1064 1103 1171 1304 1428 2915 2998", "structure_Å": "C1 0.00 0.00 0.60; C2 -1.34 -0.32 1.01; H3 -1.97 0.46 1.46; C4 -1.89 -1.64 0.77; H5 -1.02 -2.22 -0.26; H6 -1.42 -2.48 1.32; Mo(s) -1.19 -0.62 -1.22; Si(s) 1.25 -1.07 -0.40; Si(s) 0.18 1.85 0.18; Si(s) -3.67 -2.02 0.17"}}, "run_times": ["a search for a fragment's poses with the learned potential PET-MAD (66 atoms): 330 s on 16 vCPUs (AMD EPYC).", "a search for a step's saddles with the learned potential PET-MAD (66 atoms): 1,184 s on 16 vCPUs (Intel Xeon).", "rev-vdW-DF2 search for a saddle and its ends in our DFT code, with the learned potential PET-MAD choosing the steps (66 atoms): 341 s on 16 vCPUs (AMD EPYC).", "rev-vdW-DF2 relaxation of a slab in our DFT code (60 atoms): 35 s on 16 vCPUs (Intel Xeon).", "rev-vdW-DF2 single point on a slab in our DFT code, with a search for lower electronic states, 3 runs (60 to 66 atoms): 17 to 255 s each on 16 vCPUs (AMD EPYC, Intel Xeon).", "r²SCAN+rVV10 single point on a slab in our DFT code, with a search for lower electronic states, 2 runs (60 to 66 atoms): 61 to 69 s each on 16 vCPUs (AMD EPYC).", "optB88-vdW single point on a slab in our DFT code, with a search for lower electronic states, 2 runs (60 to 66 atoms): 24 to 101 s each on 16 vCPUs (AMD EPYC, Intel Xeon).", "RPBE single point on a slab in our DFT code, with a search for lower electronic states, 2 runs (60 to 66 atoms): 19 to 34 s each on 16 vCPUs (AMD EPYC, Intel Xeon).", "searches for saddles and their ends with a learned potential, and not DFT (66 atoms): 23 s on one shared H100.", "rev-vdW-DF2 force constants of an adsorbate by finite differences in our DFT code (66 atoms): 386 s on 16 vCPUs (AMD EPYC)."]}